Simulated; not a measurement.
{"formula": "Ag3SbBr2F6", "space_group": "C2/m", "property": "relaxed structure and formation energy", "method": {"name": "r²SCAN", "program": "dft", "known_error": "On oxides and halides in our tests, it missed measured formation enthalpies by 0.07 eV per atom and volumes by 1% on average. Its competing phases and elements may have used any of our builds. Put on one zero, their energies agreed within 0.13 meV per atom in nine of ten, but about one magnetic run in fifty ended in another state."}, "notes": ["The values with spin–orbit coupling rest on a further run, with no atom moved. All the others leave it out.", "The hull is built from a list of measured and predicted phases of these elements, in the same method. Most of those were relaxed by a learned potential and then loosely by DFT, which in a few left the potential's cell as it was.", "In our tests the cohesive energies of 22 transition metals missed by 0.4 eV per atom on average, and a compound carries its elements' errors in proportion.", "A label such as Ag1 counts that element's sites, in the structure's order.", "Our list of phases has no other structure of this formula, so none was compared.", "r²SCAN puts Cu's and Ag's filled d levels too high, so such a compound's gap is typically 1 to 2 eV too narrow, and can close."], "values": {"formation_energy_eV_per_atom": -1.633, "energy_above_hull_meV_per_atom": 2, "cohesive_energy_eV_per_atom": 3.22, "band_gap_eV": 1.84, "gap_is_direct": false, "least_direct_gap_eV": 1.85, "density_g_per_cm3": 5.22, "volume_Å3_per_atom": 19.07, "magnetic_order": "none", "formation_energy_with_spin_orbit_eV_per_atom": -1.626, "band_gap_with_spin_orbit_eV": 1.82, "least_direct_gap_with_spin_orbit_eV": 1.84, "dimensions_of_bonding": 3, "is_polar": false, "nearest_neighbours_Å": {"Sb–F": 1.9, "Ag–Br": 2.58}, "neighbours": {"Ag1": "2 Br at 2.62 Å and 4 F at 2.67 Å", "Ag2": "2 Br at 2.58 Å and 4 F (2 at 2.79 and 2 at 2.89 Å)", "Sb": "6 F at 1.90 Å [SbF₆ octahedron]", "Br": "3 Ag (2 at 2.58 and 1 at 2.62 Å)", "F1": "1 Sb at 1.90 Å and 2 Ag at 2.79 Å", "F2": "1 Sb at 1.90 Å and 2 Ag at 2.67 and 2.89 Å"}, "shortest_distances_of_other_pairs_Å": {"Ag–Ag": 3.53, "Ag–Sb": 3.86}, "lowest_mixture_of_other_formulas": [{"formula": "AgSbF6", "space_group": "Ia-3", "share_of_atoms": 0.667, "formation_energy_eV_per_atom": -2.225, "structure_is_from": "the Materials Project"}, {"formula": "AgBr", "space_group": "Fm-3m", "share_of_atoms": 0.333, "formation_energy_eV_per_atom": -0.456, "structure_is_from": "the Materials Project"}], "energy_above_that_mixture_meV_per_atom": 2}, "structure": {"cell": {"a": 13.752, "b": 7.054, "c": 4.722, "beta": 92.15}, "sites": [["Ag", "2a", 0, 0, 0], ["Ag", "4f", 0.25, 0.25, 0.5], ["Sb", "2d", 0, 0.5, 0.5], ["Br", "4i", 0.1865, 0, 0.1392], ["F", "4i", 0.3896, 0, 0.7284], ["F", "8j", 0.0602, 0.3072, 0.7266]], "relaxed_in": "r²SCAN", "before_relaxation": {"source": "a calculated one from the Alexandria database", "space_group": "C2/m", "cell": {"a": 14.163, "b": 7.228, "c": 5.029, "beta": 97.53}, "sites": [["Ag", "2a", 0, 0, 0], ["Ag", "4f", 0.25, 0.25, 0.5], ["Sb", "2d", 0, 0.5, 0.5], ["Br", "4i", 0.1842, 0, 0.1592], ["F", "4i", 0.3947, 0, 0.707], ["F", "8j", 0.063, 0.3093, 0.725]]}}, "notes_on_the_results": {"notes": ["DFT reaches this structure both by itself and after a learned potential has taken the relaxation's first steps. No distortion of lower symmetry was looked for, except any that an order of spins or orbitals brings, so the crystal may be unstable against one.", "Through its 2 Br and 4 F, Ag1 shares corners with 8 Ag (Ag–Br/F–Ag 112 to 118°) and 4 Sb. Through its 2 Br and 4 F, Ag2 shares edges with 2 Ag and 2 Sb, and corners with 4 Ag (Ag–Br/F–Ag 112 to 118°). Through its 6 F, Sb shares edges with 4 Ag, and corners with 4 Ag.", "The formation energy is relative to fcc Ag, rhombohedral Sb, solid Br₂ and F₂ molecules.", "No moments survive from a start with parallel spins.", "The band gap is indirect, from the zone-boundary point k = (1, 0, −0.5) to Γ. The least direct gap lies at Γ. Here k is in the reciprocal axes of the conventional cell."]}, "run_times": {"relaxation_and_ground_state": ["The learned potential PET-MAD, first guess at the structure, which DFT may not use (12 atoms): 11 s on 4 vCPUs (AMD EPYC).", "r²SCAN single point, 3 runs (12 atoms): from 7 s (24 k-points) to 22 s (48 k-points, spin-polarised) on 4 vCPUs (Intel Xeon), summing to 50 s.", "r²SCAN relaxation, 3 runs (12 atoms): from 9 s (24 k-points, 2 steps) to 41 s (48 k-points, 9 steps) on 4 vCPUs (Intel Xeon), summing to 64 s.", "r²SCAN relaxation (12 atoms, 192 k-points, 2 steps): 5 s on 16 vCPUs (AMD EPYC).", "r²SCAN single point with band energies (12 atoms, 48 k-points, bands at 104 k-points): 13 s on 16 vCPUs (Intel Xeon).", "r²SCAN single point with band energies, 2 runs (12 atoms, 48 k-points): 11 s (bands at 20 k-points) and 12 s (bands at 10 k-points) on 4 vCPUs (Intel Xeon).", "r²SCAN+SOC single point with band energies (12 atoms, 24 k-points, bands at 11 k-points): 8 s on 16 vCPUs (Intel Xeon).", "Together these used 17 vCPU-minutes."]}}